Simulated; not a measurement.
{"formula": "LaNi4Rh", "space_group": "Cmmm", "property": "relaxed structure and formation energy", "method": {"name": "r²SCAN", "program": "dft", "known_error": "On magnetic metals in our tests, it missed measured formation enthalpies by 0.08 eV per atom and volumes by 2% on average. Its competing phases and elements may have used one too. Put on one zero, their energies agreed within 0.13 meV per atom in nine of ten, but about one magnetic run in fifty ended in another state."}, "notes": ["A learned potential took the relaxation's first steps, and DFT finished it. No distortion of lower symmetry was looked for, except any that an order of spins or orbitals brings, so the crystal may be unstable against one.", "The hull is built from a list of measured and predicted phases of these elements, in the same method. Most of those were relaxed by a learned potential and then loosely by DFT, which in a few left the potential's cell as it was.", "In our tests the cohesive energies of 22 transition metals missed by 0.4 eV per atom on average, and a compound carries its elements' errors in proportion.", "The states at the Fermi level are averaged over about 0.1 eV.", "A label such as Ni1 counts that element's sites, in the structure's order.", "The formation energy is relative to double hcp La, ferromagnetic fcc Ni and fcc Rh.", "Our list of phases has no other structure of this formula, so none was compared.", "The relaxed crystal is itself among the listed phases, one from the Materials Project.", "r²SCAN can give a metal moments that are too large, or that the real one lacks, and can choose the wrong order."], "values": {"formation_energy_eV_per_atom": -0.294, "energy_above_hull_meV_per_atom": 6, "cohesive_energy_eV_per_atom": 4.96, "band_gap_eV": 0.0, "states_at_fermi_level_per_eV_per_atom": 0.77, "unenhanced_sommerfeld_coefficient_mJ_per_K2_per_mol_of_atoms": 1.81, "density_g_per_cm3": 8.99, "volume_Å3_per_atom": 14.68, "magnetic_order": "ferromagnetic", "kind_of_order_is_decided_in_this_method": true, "net_moment_μB_per_formula_unit": 2.21, "dimensions_of_bonding": 3, "is_polar": false, "nearest_neighbours_Å": {"Ni–Ni": 2.42, "Ni–Rh": 2.57, "La–Ni": 2.88}, "neighbours": {"La": "14 Ni (2 at 2.88, 4 at 2.94 and 8 at 3.25 Å), 4 Rh at 3.15 Å and 2 La at 3.98 Å", "Ni1": "6 Ni (4 at 2.42 and 2 at 2.44 Å), 2 Rh at 2.57 Å and 4 La at 3.25 Å [icosahedron]", "Ni2": "6 Ni (4 at 2.42 and 2 at 2.74 Å), 2 Rh at 2.58 Å and 3 La (1 at 2.88 and 2 at 2.94 Å)", "Rh": "8 Ni (4 at 2.57 and 4 at 2.58 Å) and 4 La at 3.15 Å [distorted icosahedron]"}, "shortest_distances_of_other_pairs_Å": {"Rh–Rh": 3.98}, "lowest_mixture_of_other_formulas": [{"formula": "LaNi5", "space_group": "P6/mmm", "share_of_atoms": 0.5, "formation_energy_eV_per_atom": -0.235, "structure_is_from": "the Materials Project"}, {"formula": "LaRh2", "space_group": "Fd-3m", "share_of_atoms": 0.25, "formation_energy_eV_per_atom": -0.731, "structure_is_from": "the Materials Project"}, {"formula": "Ni", "share_of_atoms": 0.25}], "energy_above_that_mixture_meV_per_atom": 6}, "structure": {"cell": {"a": 4.885, "b": 9.048, "c": 3.984}, "sites": [["La", "2a", 0, 0, 0], ["Ni", "4f", 0.25, 0.25, 0.5], ["Ni", "4i", 0, 0.3186, 0], ["Rh", "2c", 0.5, 0, 0.5]], "relaxed_in": "r²SCAN", "before_relaxation": {"source": "a calculated one from the Materials Project", "space_group": "Cmmm", "cell": {"a": 4.881, "b": 9.048, "c": 3.982}, "sites": [["La", "2a", 0, 0, 0], ["Ni", "4f", 0.25, 0.25, 0.5], ["Ni", "4i", 0, 0.3192, 0], ["Rh", "2c", 0.5, 0, 0.5]]}}, "run_times": {"relaxation_and_ground_state": ["The learned potential PET-OMat, first guess at the structure, which DFT may not use (6 atoms): 8 s on 4 vCPUs (AMD EPYC).", "r²SCAN single point, 6 runs (6 atoms): from 10 s (504 k-points, light settings) to 31 s (960 k-points, spin-polarised) on 4 vCPUs (AMD EPYC), summing to 95 s.", "r²SCAN single point, 11 runs (12 atoms, spin-polarised): from 14 s (252 k-points, light settings) to 26 s (480 k-points) on 16 vCPUs (AMD EPYC), summing to 3.6 min.", "r²SCAN relaxation, 2 runs (spin-polarised, 5 steps): 14 s (6 atoms, 420 k-points) and 24 s (12 atoms, 210 k-points) on 16 vCPUs (AMD EPYC).", "r²SCAN single point, 4 runs (6 atoms, 504 k-points, spin-polarised, light settings): 29 s to 6.9 min each on 4 vCPUs (AMD EPYC), summing to 9.4 min.", "r²SCAN single point with band energies (6 atoms, 960 k-points, bands at 393 k-points, spin-polarised): 18 s on 16 vCPUs (AMD EPYC).", "Together these used 1.9 vCPU-hours."]}}